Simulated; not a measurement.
{"formula": "Sr5ZnGa4", "space_group": "P4/mmm", "property": "Bader charges", "method": {"name": "r²SCAN, with Bader's analysis of the density", "program": "our DFT code", "known_error": "In our tests on over 100 crystals, our DFT code's and VASP's mean charges of an element differed by 0.01 e in the median, and by about 0.3 e at most, in perchlorates, where our DFT code's match a calculation with all the electrons."}, "notes": ["Sites are numbered by element in the order of the structure's list, and are given only where an element's atoms differ by 0.05 e or more.", "A Bader charge is not an oxidation state: in a salt it's usually smaller, and in an alloy it also counts how the atoms share the space.", "Our own script averages the atoms' charges, and gives any maximum of the density on a bond between two like atoms of a non-metal or metalloid to those atoms.", "Electrons between the atoms, as in an electride, count as an atom's unless the density has a maximum there."], "values": {"mean_charges_e": {"Sr": 1.27, "Zn": -1.16, "Ga": -1.29}, "charges_of_unlike_sites_e": {"Ga1": -1.26, "Ga2": -1.32}, "mean_basin_volumes_Å3": {"Sr": 21.2, "Zn": 36.2, "Ga": 37.5}}, "structure": {"cell": {"a": 3.884, "c": 19.39}, "sites": [["Sr", "1a", 0, 0, 0], ["Sr", "2g", 0, 0, 0.1997], ["Sr", "2g", 0, 0, 0.3986], ["Zn", "1d", 0.5, 0.5, 0.5], ["Ga", "2h", 0.5, 0.5, 0.101], ["Ga", "2h", 0.5, 0.5, 0.2986]], "relaxed_in": "r²SCAN", "starting_structure": "a calculated one from the Alexandria database"}, "ground_state": {"method": "r²SCAN", "program": "our DFT code", "energy_above_hull_meV_per_atom": 102, "magnetic_order": "none"}, "run_times": {"this_property": ["Our DFT code, r²SCAN single point with Bader charges (10 atoms, 324 k-points): 25 s on 4 vCPUs (AMD EPYC)."]}}